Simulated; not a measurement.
{"formula": "LaRhSn3", "space_group": "I4mm", "property": "relaxed structure and formation energy", "method": {"name": "r²SCAN", "program": "dft", "known_error": "On alloys and other crystals with few anions or none in our tests, it missed measured formation enthalpies by 0.05 eV per atom and volumes by 1.5% on average. Its competing phases and elements may have used any of our builds. Put on one zero, their energies agreed within 0.13 meV per atom in nine of ten, but about one magnetic run in fifty ended in another state."}, "notes": ["A learned potential took the relaxation's first steps, and DFT finished it. No distortion of lower symmetry was looked for, except any that an order of spins or orbitals brings, so the crystal may be unstable against one.", "The values with spin–orbit coupling rest on a further run, with no atom moved. All the others leave it out.", "The hull is built from a list of measured and predicted phases of these elements, in the same method. Most of those were relaxed by a learned potential and then loosely by DFT, which in a few left the potential's cell as it was.", "In our tests the cohesive energies of 22 transition metals missed by 0.4 eV per atom on average, and a compound carries its elements' errors in proportion.", "The states at the Fermi level are averaged over about 0.1 eV.", "A label such as Sn1 counts that element's sites, in the structure's order.", "The formation energy is relative to double hcp La, fcc Rh and grey Sn.", "Our list of phases has no other structure of this formula, so none was compared.", "r²SCAN puts grey tin, the reference for Sn, about 0.1 eV per atom too far below white tin, the metal (against the real difference in Mehl et al., arXiv:2010.07168). So a metal's formation energy can be about 0.1 eV too high for each Sn atom, as our fit to measured intermetallics also finds, with a wide scatter. That changes its energy above the hull only where elemental Sn is a competing phase."], "values": {"formation_energy_eV_per_atom": -0.702, "energy_above_hull_meV_per_atom": 6, "cohesive_energy_eV_per_atom": 4.53, "band_gap_eV": 0.0, "states_at_fermi_level_per_eV_per_atom": 0.34, "unenhanced_sommerfeld_coefficient_mJ_per_K2_per_mol_of_atoms": 0.8, "density_g_per_cm3": 7.91, "volume_Å3_per_atom": 25.09, "magnetic_order": "none", "formation_energy_with_spin_orbit_eV_per_atom": -0.701, "band_gap_with_spin_orbit_eV": 0.0, "states_at_fermi_level_with_spin_orbit_per_eV_per_atom": 0.33, "dimensions_of_bonding": 3, "is_polar": true, "nearest_neighbours_Å": {"Rh–Sn": 2.53, "La–Sn": 3.45}, "neighbours": {"La": "12 Sn (4 at 3.45, 4 at 3.54 and 4 at 3.74 Å) and 5 Rh (1 at 3.63 and 4 at 3.86 Å)", "Rh": "5 Sn (1 at 2.53 and 4 at 2.60 Å) and 5 La (1 at 3.63 and 4 at 3.86 Å)", "Sn1": "1 Rh at 2.53 Å, 4 Sn at 3.08 Å and 4 La at 3.45 Å", "Sn2": "2 Rh at 2.60 Å (134° apart), 6 Sn (2 at 3.08 and 4 at 3.38 Å) and 4 La (2 at 3.54 and 2 at 3.74 Å)"}, "lowest_mixture_of_other_formulas": [{"formula": "La2RhSn4", "space_group": "Pnma", "share_of_atoms": 0.382, "formation_energy_eV_per_atom": -0.816, "structure_is_by_analogy": true}, {"formula": "La3Rh4Sn13", "space_group": "Pm-3n", "share_of_atoms": 0.364, "formation_energy_eV_per_atom": -0.616, "structure_is_from": "the Materials Project"}, {"formula": "LaRh2Sn4", "space_group": "Pnma", "share_of_atoms": 0.255, "formation_energy_eV_per_atom": -0.679, "structure_is_from": "the Materials Project"}], "energy_above_that_mixture_meV_per_atom": 6}, "structure": {"cell": {"a": 4.779, "c": 10.986}, "sites": [["La", "2a", 0, 0, 0], ["Rh", "2a", 0, 0, 0.3308], ["Sn", "2a", 0, 0, 0.5615], ["Sn", "4b", 0, 0.5, 0.2379]], "relaxed_in": "r²SCAN", "before_relaxation": {"source": "a calculated one from the Alexandria database", "space_group": "I4mm", "cell": {"a": 4.8, "c": 11.053}, "sites": [["La", "2a", 0, 0, 0], ["Rh", "2a", 0, 0, 0.3318], ["Sn", "2a", 0, 0, 0.5623], ["Sn", "4b", 0, 0.5, 0.2382]]}}, "notes_on_the_results": {"notes": ["The relaxed crystal is itself among the listed phases, one built by analogy with a form of LaRhGe₃.", "No lower state came from starting with parallel or opposed spins."]}, "run_times": {"relaxation_and_ground_state": ["The learned potential PET-MAD, first guess at the structure, which DFT may not use (5 atoms): 6 s on 4 vCPUs (AMD EPYC).", "r²SCAN single point, 8 runs: from 9 s (5 atoms, 256 k-points, light settings) to 21 s (10 atoms, 128 k-points, spin-polarised, light settings) on 4 vCPUs (Intel Xeon), summing to 2.0 min.", "r²SCAN single point (10 atoms, 128 k-points, spin-polarised, light settings): 15 s on 16 vCPUs (Intel Xeon).", "r²SCAN relaxation (5 atoms, 288 k-points, 5 steps): 20 s on 4 vCPUs (Intel Xeon).", "r²SCAN single point with band energies (5 atoms, 400 k-points, bands at 153 k-points): 23 s on 4 vCPUs (Intel Xeon).", "r²SCAN single point with density of states (5 atoms, 147 k-points, 1,176-point k-mesh for the density of states): 17 s on 4 vCPUs (Intel Xeon).", "r²SCAN+SOC single point with density of states (5 atoms, 147 k-points, 1,176-point k-mesh for the density of states): 16 s on 16 vCPUs (Intel Xeon).", "Together these used 21 vCPU-minutes."]}}